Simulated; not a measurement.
{"formula": "YGaO3", "space_group": "C2/c", "property": "Seebeck coefficient against doping and temperature", "of": {"carriers": "holes"}, "method": {"name": "Boltzmann equation at a constant relaxation time, on HSE06's bands with spin–orbit coupling, as our own script fitted them to its levels and r²SCAN's", "program": "The DFT code and BoltzTraP2 26.3.1", "known_error": "In our only tests with gaps over 1 eV in r²SCAN, on three oxides and TiCoSb, whose gaps reach 2.2 eV, it fell short of all 14 measured coefficients, typically by a third."}, "notes": ["BoltzTraP2 interpolated the bands from 179 k-points that symmetry leaves distinct, and misses further points near the edges by about 2 meV.", "Each mass is that of one parabolic band with as many holes and the same conductivity or Seebeck coefficient.", "The values without an axis are for grains of all orientations side by side. In so low a symmetry the axes are the conductivity's principal ones, which are found anew at each doping and temperature.", "While one sign of carrier conducts, the coefficient depends on how the relaxation time changes with energy, and not on its length. The second set of values has scattering in proportion to the density of states, which in doped crystals missed measurements by more, nearly always falling short, and sometimes had the wrong sign.", "The highest power factor is sought among the dopings of 10¹⁷ to 10²¹ per cm³ that give the coefficient the carriers' own sign, and leave the Fermi level within 0.5 eV of the gap.", "Doping only moves the Fermi level in the static crystal's bands, which is crude at 10²¹ per cm³. Phonon drag and polarons are left out, and whether the crystal can be so doped or so heated isn't calculated.", "The remaining notes are on the crystal's structure and ground state.", "Another structure of this formula, one from the Materials Project in space group P6_3cm, lies 17 meV per atom below the crystal.", "The gap in r²SCAN is typically 20 to 30% too narrow, by our tests."], "caution": "The crystal's structure or ground state is in some doubt; see the notes after the results.", "values": {"net_doping_per_cm3": [1e+18, 1e+19, 1e+20, 1e+21], "seebeck_coefficient_microvolt_per_K": {"300 K": [623, 426, 234, 81], "600 K": [709, 511, 314, 128], "900 K": [754, 555, 358, 165]}, "seebeck_coefficient_with_scattering_by_density_of_states_microvolt_per_K": {"300 K": [568, 370, 182, 33], "600 K": [651, 453, 256, 73], "900 K": [699, 501, 303, 111]}, "seebeck_coefficient_by_axis_microvolt_per_K": {"best conducting": {"300 K": [625, 427, 236, 84], "600 K": [710, 512, 315, 128], "900 K": [750, 552, 354, 159]}, "second": {"300 K": [608, 410, 217, 99], "600 K": [681, 482, 338, 153], "900 K": [780, 582, 384, 191]}, "third": {"300 K": [639, 441, 249, 49], "600 K": [733, 535, 285, 99], "900 K": [733, 535, 338, 151]}}, "conductivity_over_relaxation_time_1e18_per_ohm_m_s": {"300 K": [0.012, 0.12, 1.2, 10], "600 K": [0.0099, 0.099, 0.98, 8.4], "900 K": [0.0075, 0.075, 0.74, 6.3]}, "conductivity_over_relaxation_time_by_axis_1e18_per_ohm_m_s": {"best conducting": {"300 K": [0.022, 0.22, 2.1, 20], "600 K": [0.018, 0.18, 1.8, 16], "900 K": [0.014, 0.14, 1.4, 12]}, "second": {"300 K": [0.0082, 0.082, 0.79, 6.1], "600 K": [0.0057, 0.057, 0.56, 5.4], "900 K": [0.0048, 0.048, 0.47, 4.4]}, "third": {"300 K": [0.0057, 0.057, 0.58, 5.5], "600 K": [0.0056, 0.056, 0.55, 3.9], "900 K": [0.0038, 0.038, 0.37, 2.9]}}, "fermi_level_below_the_valence_band_top_eV": {"300 K": [-0.12, -0.06, 0.0, 0.12], "600 K": [-0.31, -0.19, -0.06, 0.09], "900 K": [-0.52, -0.34, -0.16, 0.04]}, "conductivity_mass_in_electron_masses": {"300 K": [2.4, 2.4, 2.4, 2.7], "600 K": [2.8, 2.8, 2.9, 3.4], "900 K": [3.8, 3.8, 3.8, 4.5]}, "seebeck_mass_in_electron_masses": {"300 K": [2.7, 2.7, 2.8, 2.8], "600 K": [2.7, 2.7, 2.6, 2.5], "900 K": [2.5, 2.5, 2.5, 2.3]}, "highest_power_factor_over_relaxation_time_1e10_W_per_m_K2_s": {"300 K": 8.0, "600 K": 15, "900 K": 18}, "doping_at_that_power_factor_per_cm3": {"300 K": 4e+20, "600 K": 6e+20, "900 K": 8e+20}, "seebeck_coefficient_at_that_power_factor_microvolt_per_K": {"300 K": 136, "600 K": 173, "900 K": 187}, "gap_of_these_bands_eV": 5.1}, "structure": {"cell": {"a": 10.177, "b": 9.454, "c": 5.655, "beta": 101.61}, "sites": [["Y", "4e", 0, 0.0973, 0.25], ["Y", "4e", 0, 0.6925, 0.25], ["Ga", "8f", 0.2041, 0.4068, 0.2843], ["O", "8f", 0.1115, 0.1013, 0.6377], ["O", "8f", 0.1196, 0.258, 0.1169], ["O", "8f", 0.1442, 0.4416, 0.5726]], "relaxed_in": "r²SCAN", "starting_structure": "a calculated one from the Alexandria database"}, "ground_state": {"method": "r²SCAN", "program": "dft", "energy_above_hull_meV_per_atom": 55, "magnetic_order": "none"}, "notes_on_the_results": {"notes": ["The bands are r²SCAN's, corrected by a fit to HSE06's own levels at 38 k-points. Near the edges the fit misses a point that is left out of it by about 2 meV, on average.", "The bands have a gap of 5.10 eV, against a gap of 4.03 eV in r²SCAN with spin–orbit coupling.", "Within 0.3 eV of their top, the valence bands have maxima at the zone-boundary point k = (1, 0, 0) (one valley) and at the zone-boundary point k = (1, 0, 0) (one valley, 0.26 eV lower). Here k is in the reciprocal axes of the conventional cell. Valleys with a barrier of under 15 meV between them count as one.", "The remaining notes are on the crystal's structure and ground state.", "Another structure of this formula, one built by analogy in space group Pnma, lies 24 meV per atom below the crystal."]}, "run_times": {"this_property": ["r²SCAN+SOC single point with band energies, 5 runs (20 atoms, 36 k-points): from 12 s (bands at 8 k-points) to 29 s (bands at 62 k-points) on 16 vCPUs (AMD EPYC), summing to 1.9 min.", "Gaussian-process model of a hybrid's correction to the bands, 3 runs: 2 s each on 4 vCPUs (AMD EPYC), summing to 6 s.", "HSE06+SOC single point with band energies, 3 runs (20 atoms, 18 k-points, light settings): from 46 s (bands at 9 k-points) to 2.4 min (bands at 12 k-points) on 32 vCPUs, summing to 5.5 min.", "BoltzTraP2, band interpolation and Boltzmann transport (20 atoms, 13 bands, 179 irreducible k-points): 6 s on 4 vCPUs (AMD EPYC).", "BoltzTraP2, band interpolation and search for valleys (20 atoms, 13 bands, 179 irreducible k-points): 3 s on 4 vCPUs (AMD EPYC).", "Together these used 3.5 vCPU-hours."]}}